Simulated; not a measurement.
{"material": "Pm-3m ScAl₃(111) on P6₃/mmc Ti₃Al(0001)", "family": "joints between two conductors", "design": {"substrate": "Ti3Al", "film": "ScAl3", "fit": 1}, "method": "One abrupt interface between two stoichiometric slabs in vacuum, at 0 K, with the film strained to the substrate. Indices are on the axes of each space group's standard setting. Each crystal was relaxed beforehand in r²SCAN+rVV10 in VASP. The learned potential PET-MAD ranked its faces and endings, and with D3 chose the arrangement, and but for magnetic metals and some other magnets set the film's thinning and inner displacements and each slab's far face, which DFT holds as they are. r²SCAN+rVV10 in our DFT code (PAW, 480 eV, dipole correction) relaxed up to 6 Å on each side of the interface, and the same atoms of each slab alone, for up to three pairs of endings. The values are those of the pair with the highest work of separation less the cost of its two cuts, which is the potential's less what the bare slabs gain in DFT.", "check_against_measurements": {"summary": "The works were compared with published values for 30 pairs. The 6 pairs of solid elements, whose values rest on estimated surface energies, were 0.27 J/m² off (root mean square), but the 24 of a metal on a carbide, nitride or boride, mostly measured as liquid drops and then raised by 28% (the median by which the solid metals' calculated surface energies exceed their liquids' measured surface tensions), were 1.3 J/m² too high on average, and their differences hardly beat predicting none (1.15 against 1.26 J/m²). The work functions of 41 faces, nearly all of elements, were 0.31 eV off, and 0.11 eV too low on average. Works between other compounds, and the distance, are unchecked. About a fifth of the library was added after this comparison: most of its magnets, ordered alloys and semimetals, every crystal of over 24 atoms, and those with Pr, Nd or a noble gas.", "properties": {"work of separation": {"bar": "missed, with an error in a change of 1.18 J/m², against a bar of 0.45 and 1.44 for predicting no change", "least_change_taken_as_resolved": "1.45 J/m²"}, "contact potential": {"bar": "missed, with an error in a change of 0.41 eV, against a bar of 0.30 and 0.82 for predicting no change", "least_change_taken_as_resolved": "0.45 eV"}}}, "warnings": ["Nothing tests how far the two crystals would react in time, or whether this interface could be grown. Other faces, endings or oxygen contents can give very different values."], "substrate": {"formula": "Ti3Al", "space_group": "P6_3/mmc", "lattice_lengths_A": [5.74, 5.74, 4.624], "face": "(0001)", "cells_in_the_ending": 1, "outer_planes_before_relaxing": "Ti₃Al, Ti₃Al at 2.3 Å", "on_the_relaxed_bare_face": "each element's outermost atom lies at a depth of 0.0 Å for Al and 0.1 Å for Ti", "bare_work_function_eV": 4.36}, "film": {"formula": "ScAl3", "space_group": "Pm-3m", "lattice_lengths_A": [4.079, 4.079, 4.079], "face": "(111)", "cells_in_the_ending": 1, "outer_planes_before_relaxing": "ScAl₃, ScAl₃ at 2.4 Å", "on_the_relaxed_bare_face": "each element's outermost atom lies at a depth of 0.0 Å for Al and 0.2 Å for Sc", "note": "The lattice lengths are the unstrained crystal's, and the bare levels the strained film's.", "bare_work_function_eV": 4.38}, "fit": "1 cell of ScAl₃(111) on 1 of Ti₃Al(0001), with [01-1] along [11-20], in 28.5 Å² and 40 atoms; the film is strained by −0.5% and −0.5% in the plane and +0.5% along its normal", "values": {"work_of_separation_J_per_m2": 3.67, "shortest_distance_across_A": 2.76, "contact_potential_eV": 0.03}, "standard_errors": {}, "definitions": {"work_of_separation_J_per_m2": "The energy to part the interface into two relaxed slabs, with the film still strained.", "shortest_distance_across_A": "The shortest distance between an atom of the substrate and one of the film.", "contact_potential_eV": "The film's work function less the substrate's, on the bare faces that join."}, "search": ["the learned potential PET-MAD, with D3's dispersion, relaxed 32 placings, and has a work of separation of 3.85 J/m² for this one", "Ti₃Al ends, before relaxing and in one cell of its face, in Ti₃Al, Ti₃Al at 2.3 Å", "ScAl₃ ends, before relaxing and in one cell of its face, in ScAl₃, ScAl₃ at 2.4 Å"], "other_endings": [], "bonding": "shortest distance across 2.76 Å (Al–Ti, the film's atom first); contacts within 1.17 times their covalent radii and 0.7 Å of both atoms' shortest: Al–Ti 24.5 per nm² at 2.76–2.92 Å, Sc–Al 3.5 per nm² at 2.97 Å, Sc–Ti 7.0 per nm² at 2.99–3.00 Å", "structure": {"cell_A": [[5.74, 0.0, 0.0], [-2.87, 4.971, 0.0], [0.0, 0.0, 34.56]], "symbols": "Ti Ti Ti Al Ti Ti Ti Al Ti Ti Ti Al Ti Ti Ti Al Ti Ti Ti Al Sc Al Al Al Sc Al Al Al Sc Al Al Al Sc Al Al Al Sc Al Al Al", "substrate_atoms": 20, "positions_from_the_learned_potential_A": [[1.52, 0.87, 6.82], [2.87, 3.21, 6.81], [4.21, 0.88, 6.81], [-0.0, 3.31, 6.71], [1.42, 4.13, 9.04], [0.0, 1.68, 9.04], [-1.41, 4.13, 9.04], [2.87, 1.66, 9.1], [1.46, 0.85, 11.38], [2.87, 3.28, 11.38], [4.28, 0.85, 11.38], [-0.0, 3.31, 11.38], [1.41, 4.11, 13.69], [0.0, 1.68, 13.68], [-1.41, 4.12, 13.69], [2.87, 1.65, 13.68], [1.45, 0.79, 15.92], [2.87, 3.26, 16.07], [4.29, 0.79, 15.92], [-0.0, 3.27, 15.99], [-0.01, 1.65, 27.76], [2.86, 1.67, 27.85], [-1.46, 4.13, 27.85], [1.45, 4.12, 27.85], [-0.01, 4.96, 25.38], [2.86, 4.95, 25.44], [1.44, 2.48, 25.44], [4.29, 2.48, 25.44], [2.87, 3.31, 23.06], [-0.01, 3.31, 23.06], [4.3, 0.82, 23.05], [1.43, 0.83, 23.06], [-0.01, 1.66, 20.69], [2.86, 1.65, 20.71], [-1.46, 4.13, 20.7], [1.45, 4.13, 20.71], [-0.01, 4.94, 18.43], [2.86, 4.94, 18.27], [1.43, 2.44, 18.27], [4.3, 2.44, 18.27]], "relaxed_positions_A": [[1.52, 0.87, 6.82], [2.87, 3.21, 6.81], [4.21, 0.88, 6.81], [-0.0, 3.31, 6.71], [1.42, 4.13, 9.04], [0.0, 1.68, 9.04], [-1.41, 4.13, 9.04], [2.87, 1.66, 9.1], [1.46, 0.85, 11.38], [2.87, 3.28, 11.38], [4.28, 0.85, 11.38], [0.0, 3.31, 11.38], [1.41, 4.11, 13.71], [-0.01, 1.68, 13.68], [-1.42, 4.11, 13.7], [2.87, 1.65, 13.67], [1.46, 0.78, 15.91], [2.87, 3.24, 16.1], [4.27, 0.78, 15.92], [-0.01, 3.26, 15.99], [-0.01, 1.65, 27.82], [2.86, 1.67, 27.91], [-1.46, 4.12, 27.9], [1.45, 4.12, 27.9], [-0.01, 4.96, 25.43], [2.86, 4.95, 25.5], [1.44, 2.48, 25.5], [4.29, 2.48, 25.5], [2.86, 3.31, 23.11], [-0.01, 3.3, 23.12], [4.3, 0.82, 23.11], [1.43, 0.82, 23.11], [-0.01, 1.66, 20.72], [2.86, 1.66, 20.75], [-1.46, 4.13, 20.75], [1.44, 4.13, 20.75], [-0.01, 4.95, 18.44], [2.86, 4.95, 18.31], [1.42, 2.44, 18.31], [4.31, 2.44, 18.31]], "largest_force_eV_per_A": 0.014}, "run_times": ["structure search with the learned potential PET-MAD and D3 (40 atoms): 114 s on 16 vCPUs (Intel Xeon).", "r²SCAN+rVV10 relaxation of a slab in our DFT code, 3 runs (20 to 40 atoms): 25 to 69 s each on 16 vCPUs (AMD EPYC, Intel Xeon).", "r²SCAN+rVV10 single point of a slab in our DFT code, 3 runs (20 to 40 atoms): 21 to 51 s each on 16 vCPUs (AMD EPYC, Intel Xeon)."]}